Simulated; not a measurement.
{"series": "Core levels after a step on bare W(110): HY dissociates at a bond to H", "what_changes": "the molecule HY", "about": "These values are gathered from the members' own records, and the series may have further members that aren't given here. A pair of members is compared in the methods that have both. The methods disagree on it if two put it in opposite orders, each by more than any stated margin, and it's otherwise too close to tell if one is within that margin. Signs are counted likewise. A percentage is null where the mean size is within the margin. Agreement between methods doesn't show that they're right.", "quantities": [{"quantity": "C 1s binding energy from the Fermi level, in eV", "methods_and_checks": ["Plane-wave PAW DFT in VASP 6.6.1, as the difference of total energies with and without a core hole, corrected on a surface for the hole's periodic images. Each functional takes the same structure, which r²SCAN+rVV10 in our DFT code relaxed, mostly from a learned potential's proposal. Each element's binding energies are tied to one measured line, so the functionals' agreement on their size shows little, and it's their changes between members that test them. The runs have a frozen core, and on our test molecules r²SCAN's 2p shifts of Al, Si, P and S were on average 6 to 7% larger than all-electron PySCF's, by up to 0.6 eV, and some metals' were off by as large a share or more. A small shift whose initial- and final-state parts nearly cancel can be off by a larger one. A member with unlike atoms of an element gives the sort that its note names. Unless the quantity names an element, that atom can be of another element from one member to the next, as the one that binds comes first. Outside metals each face has its own zero, its vacuum level, so a change of binding energy between faces includes that of their potentials, and spectra wouldn't show it as it stands. Members can differ in their site and coverage, and their own records have the known errors."], "members": [{"member": "EtSH", "note": "1s of C in C2H5S, bonded to 2 H, C and S; its sort is unchecked against measurements", "r²SCAN": 284.93, "RPBE": 284.91, "PBEsol": 284.95}, {"member": "aniline", "note": "1s of C in C6H6N, bonded to N and 2 C, and to W of the surface; its sort is unchecked against measurements", "r²SCAN": 285.33, "RPBE": 285.34, "PBEsol": 285.49}], "agreement": {"margin": 0.1, "all methods": {"on_each_member's_sign": {"agree": 2, "disagree": 0}, "on_each_pair's_order": {"agree": 1, "disagree": 0}}, "RPBE against r²SCAN": {"on_each_member's_sign": {"agree": 2, "disagree": 0}, "on_each_pair's_order": {"agree": 1, "disagree": 0}, "mean_difference": -0.005, "mean_absolute_difference_as_percent_of_the_mean_size": 0.0, "mean_absolute_difference_in_changes_between_members_as_percent_of_their_mean_size": 7.5}, "PBEsol against r²SCAN": {"on_each_member's_sign": {"agree": 2, "disagree": 0}, "on_each_pair's_order": {"agree": 1, "disagree": 0}, "mean_difference": 0.09, "mean_absolute_difference_as_percent_of_the_mean_size": 0.0, "mean_absolute_difference_in_changes_between_members_as_percent_of_their_mean_size": 35.0}}}, {"quantity": "shift from the substrate's own line, of a surface atom that the species has changed, in eV", "methods_and_checks": ["Plane-wave PAW DFT in VASP 6.6.1, as the difference of total energies with and without a core hole, corrected on a surface for the hole's periodic images. Each functional takes the same structure, which r²SCAN+rVV10 in our DFT code relaxed, mostly from a learned potential's proposal. Each element's binding energies are tied to one measured line, so the functionals' agreement on their size shows little, and it's their changes between members that test them. The runs have a frozen core, and on our test molecules r²SCAN's 2p shifts of Al, Si, P and S were on average 6 to 7% larger than all-electron PySCF's, by up to 0.6 eV, and some metals' were off by as large a share or more. A small shift whose initial- and final-state parts nearly cancel can be off by a larger one. A member with unlike atoms of an element gives the sort that its note names. Unless the quantity names an element, that atom can be of another element from one member to the next, as the one that binds comes first. Outside metals each face has its own zero, its vacuum level, so a change of binding energy between faces includes that of their potentials, and spectra wouldn't show it as it stands. Members can differ in their site and coverage, and their own records have the known errors."], "members": [{"member": "EtSH", "note": "4f7/2 of surface W bonded to H and 10 W, and to S of the species; its sort is unchecked against measurements", "r²SCAN": -0.09, "RPBE": -0.09, "PBEsol": -0.09}, {"member": "H₂", "note": "4f7/2 of surface W bonded to 2 H and 10 W; its sort is unchecked against measurements", "r²SCAN": -0.14, "RPBE": -0.13, "PBEsol": -0.14}, {"member": "H₂O", "note": "4f7/2 of surface W bonded to 10 W, and to O of the species; its sort is unchecked against measurements", "r²SCAN": -0.12, "RPBE": -0.11, "PBEsol": -0.1}, {"member": "NH₃", "note": "4f7/2 of surface W bonded to 10 W, and to N of the species; its sort is unchecked against measurements", "r²SCAN": -0.08, "RPBE": -0.09, "PBEsol": -0.08}, {"member": "N₂H₄", "note": "4f7/2 of surface W bonded to 10 W, and to N of the species; its sort is unchecked against measurements", "r²SCAN": -0.17, "RPBE": -0.17, "PBEsol": -0.16}, {"member": "aniline", "note": "4f7/2 of surface W bonded to 10 W, and to N of the species; its sort is unchecked against measurements", "r²SCAN": -0.01, "RPBE": -0.03, "PBEsol": -0.03}], "agreement": {"margin": 0.1, "all methods": {"on_each_member's_sign": {"agree": 2, "disagree": 0, "too_close_to_tell": 4}, "on_each_pair's_order": {"agree": 1, "disagree": 0, "too_close_to_tell": 14}}, "RPBE against r²SCAN": {"on_each_member's_sign": {"agree": 3, "disagree": 0, "too_close_to_tell": 3}, "on_each_pair's_order": {"agree": 1, "disagree": 0, "too_close_to_tell": 14}, "mean_difference": -0.00167, "mean_absolute_difference_as_percent_of_the_mean_size": 8.2, "mean_absolute_difference_in_changes_between_members_as_percent_of_their_mean_size": null}, "PBEsol against r²SCAN": {"on_each_member's_sign": {"agree": 2, "disagree": 0, "too_close_to_tell": 4}, "on_each_pair's_order": {"agree": 2, "disagree": 0, "too_close_to_tell": 13}, "mean_difference": 0.00167, "mean_absolute_difference_as_percent_of_the_mean_size": 8.2, "mean_absolute_difference_in_changes_between_members_as_percent_of_their_mean_size": null}}}, {"quantity": "N 1s binding energy from the Fermi level, in eV", "methods_and_checks": ["Plane-wave PAW DFT in VASP 6.6.1, as the difference of total energies with and without a core hole, corrected on a surface for the hole's periodic images. Each functional takes the same structure, which r²SCAN+rVV10 in our DFT code relaxed, mostly from a learned potential's proposal. Each element's binding energies are tied to one measured line, so the functionals' agreement on their size shows little, and it's their changes between members that test them. The runs have a frozen core, and on our test molecules r²SCAN's 2p shifts of Al, Si, P and S were on average 6 to 7% larger than all-electron PySCF's, by up to 0.6 eV, and some metals' were off by as large a share or more. A small shift whose initial- and final-state parts nearly cancel can be off by a larger one. A member with unlike atoms of an element gives the sort that its note names. Unless the quantity names an element, that atom can be of another element from one member to the next, as the one that binds comes first. Outside metals each face has its own zero, its vacuum level, so a change of binding energy between faces includes that of their potentials, and spectra wouldn't show it as it stands. Members can differ in their site and coverage, and their own records have the known errors."], "members": [{"member": "NH₃", "note": "1s of N in NH2, bonded to 2 H, and to 2 W of the surface; its sort is unchecked against measurements", "r²SCAN": 398.21, "RPBE": 398.27, "PBEsol": 398.34}, {"member": "N₂H₄", "note": "1s of N in H3N2, bonded to H and N, and to 2 W of the surface; its sort is unchecked against measurements", "r²SCAN": 399.52, "RPBE": 399.55, "PBEsol": 399.67}, {"member": "aniline", "note": "1s of N in C6H6N, bonded to H and C, and to 2 W of the surface; its sort is unchecked against measurements", "r²SCAN": 398.51, "RPBE": 398.55, "PBEsol": 398.69}], "agreement": {"margin": 0.1, "all methods": {"on_each_member's_sign": {"agree": 3, "disagree": 0}, "on_each_pair's_order": {"agree": 3, "disagree": 0}}, "RPBE against r²SCAN": {"on_each_member's_sign": {"agree": 3, "disagree": 0}, "on_each_pair's_order": {"agree": 3, "disagree": 0}, "mean_difference": 0.0433, "mean_absolute_difference_as_percent_of_the_mean_size": 0.0, "mean_absolute_difference_in_changes_between_members_as_percent_of_their_mean_size": 2.3}, "PBEsol against r²SCAN": {"on_each_member's_sign": {"agree": 3, "disagree": 0}, "on_each_pair's_order": {"agree": 3, "disagree": 0}, "mean_difference": 0.153, "mean_absolute_difference_as_percent_of_the_mean_size": 0.0, "mean_absolute_difference_in_changes_between_members_as_percent_of_their_mean_size": 3.8}}}]}